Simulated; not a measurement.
{"formula": "BaZnGa3", "space_group": "I-4m2", "property": "plasma frequency and Fermi velocity", "method": {"name": "r²SCAN", "program": "The DFT code and BoltzTraP2 26.3.1", "known_error": "In our tests on 28 metals, its plasma frequencies missed the measured ones by 13% in the median and were mostly too high, most of all in the magnets Fe and FeSn, at 1.7 and 2.6 times the measured."}, "notes": ["BoltzTraP2 interpolated the bands from 444 irreducible k-points. The sums over the Fermi surface are at 300 K, without spin–orbit coupling. The plasma frequency is Drude's, unscreened. All electrons are taken to have one mean free path λ, which isn't calculated. Correlations that make electrons heavier are left out."], "values": {"plasma_frequency_eV": 4.82, "rms_fermi_velocity_1e5_m_per_s": 7.78, "resistivity_times_mean_free_path_1e-16_ohm_m2": 17.1, "lowest_plasma_frequency_eV": 4.21, "highest_plasma_frequency_eV": 5.11, "resistivity_times_mean_free_path_along_best_axis_1e-16_ohm_m2": 15.4, "resistivity_times_mean_free_path_along_worst_axis_1e-16_ohm_m2": 21.6}, "structure": {"cell": {"a": 4.485, "c": 10.953}, "sites": [["Ba", "2a", 0, 0, 0], ["Zn", "2c", 0, 0.5, 0.25], ["Ga", "2d", 0, 0.5, 0.75], ["Ga", "4e", 0, 0, 0.3788]], "relaxed_in": "r²SCAN", "starting_structure": "a calculated one from the Alexandria database"}, "ground_state": {"method": "r²SCAN", "program": "dft", "energy_above_hull_meV_per_atom": 5, "magnetic_order": "none"}, "notes_on_the_results": {"notes": ["The plasma frequency is 5.11 eV in the ab plane and 4.21 along c, with a root mean square of 4.82. On their own k-mesh, these sums have 0.32 states per eV and atom at the Fermi level.", "The resistivity times λ is 15.4 × 10⁻¹⁶ Ω m² in the ab plane and 21.6 along c, with a harmonic mean of 17.1."]}, "run_times": {"this_property": ["r²SCAN single point with band energies, 4 runs (5 atoms, 400 k-points): from 15 s (bands at 89 k-points) to 43 s (bands at 320 k-points) on 4 vCPUs (AMD EPYC), summing to 2.0 min.", "r²SCAN single point with band energies (5 atoms, 400 k-points, bands at 444 k-points): 8 s on 16 vCPUs (AMD EPYC).", "BoltzTraP2, band interpolation and Boltzmann transport, 3 runs (5 atoms): from 7 s (3 bands, 89 irreducible k-points) to 11 s (4 bands, 444 irreducible k-points) on 4 vCPUs (AMD EPYC), summing to 27 s.", "Together these used 12 vCPU-minutes."]}}